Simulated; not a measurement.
{"formula": "SrTe3O8", "space_group": "P4_2/m", "property": "point defect", "of": {"defect": "S on O's site", "site": ["O", "8k", 0.1852, 0.5901, 0.1947]}, "method": {"name": "HSE06 supercell at one k-point, with the atoms held where r²SCAN left them after a search in PBEsol, and corrected for its size", "program": "VASP 6.6.1, with our DFT code for the band gap and the permittivities, and pydefect 0.10.1 for the correction"}, "notes": ["The remaining notes are on the crystal's structure and ground state.", "The gap in r²SCAN is typically 20 to 30% too narrow, by our tests."], "caution": "Some of these results are doubtful; see the notes after them.", "values": {"host_band_gap_eV": 3.72, "stable_charges": null, "transition_levels": [{"charges": "+4/0", "above_valence_band_eV": 1.13, "below_conduction_band_eV": 2.59}, {"charges": "0/-2", "above_valence_band_eV": null, "below_conduction_band_eV": null}]}, "structure": {"cell": {"a": 6.87, "c": 6.776}, "sites": [["Sr", "2e", 0, 0, 0.25], ["Te", "2c", 0, 0.5, 0], ["Te", "4j", 0.436, 0.2169, 0], ["O", "4j", 0.119, 0.2453, 0], ["O", "4j", 0.3231, 0.9541, 0], ["O", "8k", 0.1852, 0.5901, 0.1947]], "relaxed_in": "r²SCAN", "starting_structure": "a measured one from the Crystallography Open Database"}, "ground_state": {"method": "r²SCAN", "program": "our DFT code", "energy_above_hull_meV_per_atom": 0, "magnetic_order": "none"}, "notes_on_the_results": {"notes": ["Charges from +4 to −2 were calculated, in a supercell of 48 atoms whose images lie 9.6 Å apart. There, at one mean-value k-point, away from Γ, VASP relaxed 27 defect structures with PBEsol, and then, with r²SCAN, the best at each charge that the defect held. A relaxation stops, often at its first step in the second functional, once it is predicted to gain under 4 meV more in the first or 8 meV in the second, and that gain is counted. One that runs out of steps may have up to 50 meV left. The size correction (after Kumagai and Oba) uses a static permittivity of 19 to 30 by axis. Of three sites it is on the one that is lowest at a charge of 0, by 0.45 and 1.05 eV in PBEsol. Its other charges were started only there, and on another site its levels may differ.", "VASP then ran HSE06 on eight of the defect's structures and on the perfect cell, with the atoms held. Those are the states that were stable in r²SCAN or might become so, and the hybrid hasn't tested any other charge. The valence-band top is the perfect cell's highest level, moved by r²SCAN's step from its k-point to the true top, and the gap of 3.7 eV is HSE06's by our DFT code. These values leave out spin–orbit coupling, which narrows the ground state's gap by 0.03 eV.", "The study in r²SCAN has these doubts. At a charge of −2, but for the move of the conduction-band bottom to HSE06's, electrons are bound hardly more deeply than in the perfect crystal, if at all, and may lie on the host. So that charge isn't counted. Whether a charge more negative than 0 is stable isn't known, since that turns on an energy that this method can't give. The hybrid ran only on its structures, so a level beside a charge of −2 isn't settled here either.", "As the Fermi level rises through the gap, the defect's charge seems to go from +4 to 0, then −2. (+4/0) lies 1.13 eV above the valence-band top and 2.59 eV below the conduction-band bottom. It takes more than one electron at once (negative U), and there the charge +3 lies 0.24 eV higher, +2 lies 0.19 eV higher and +1 lies 0.25 eV higher. (0/−2) isn't settled, and came out 2.85 eV above the valence-band top and 0.87 eV below the conduction-band bottom. It takes more than one electron at once (negative U), and there the charge −1 lies 0.44 eV higher.", "Counting from the valence-band top, the study from r²SCAN's energies, in the same gap, has (+4/0) at 1.08 eV; (0/−2) at 2.86 eV. Not all of that study's levels are settled.", "At a charge of 0, it has 3 Te at 2.37 to 2.86 Å and 2 O at 2.73 to 2.85 Å, where O had 2 Te at 1.93 to 2.09 Å and 2 O at 2.64 to 2.98 Å, and lies 0.5 Å off the site. At a charge of −2, it has 2 Te at 2.37 to 2.48 Å and 2 O at 2.81 Å, where O had 2 Te at 1.93 to 2.09 Å and 2 O at 2.64 to 2.98 Å, and lies 0.4 Å off the site, and one O atom has moved 0.8 Å towards the defect's site. At a charge of +4, it has 1 O at 1.53 Å, where O had 2 Te at 1.93 to 2.09 Å (of which 2 Te are now 2.96 to 3.74 Å away), and lies 2.0 Å off the site.", "At a charge of +2, HSE06 leaves a force of 0.8 eV/Å, net of any in the perfect cell, on an atom of a localised state that misses being stable by 0.19 eV, so that state might gain up to some tenths of an eV by relaxing.", "At a charge of +4 it has moved so far that it is really an interstitial beside a vacancy. An electron that might trap itself beside it wasn't sought. Only the nearest neighbours are listed, so longer bonds may be left out.", "HSE06 often makes so wide a gap too narrow, by a few tenths of an eV or, in the widest, by over 2 eV, so levels may lie further from one edge or both than is given, and one just inside the true gap may be missed."], "on_the_method": {"known_error": "This sort of defect wasn't checked systematically, but donors' levels deeper than 0.1 eV were 0.3 eV from measured ones on average, and anion vacancies' 0.5 eV."}}, "run_times": {"this_property": ["Our DFT code, r²SCAN single point (24 atoms, 36 k-points): 11 s on 4 vCPUs (Intel Xeon).", "Our DFT code, HSE06 single point with band energies (24 atoms, 36 k-points, bands at 1 k-point): 76 s on 16 vCPUs (AMD EPYC).", "Our DFT code, r²SCAN single point with band energies (24 atoms, 54 k-points, bands at 4 k-points): 13 s on 4 vCPUs (AMD EPYC).", "Our DFT code, r²SCAN DFPT Γ-point phonons, permittivity and Born charges with their ground state (24 atoms, 36 k-points, further k-points of its own for the field's response): 92 s on 16 vCPUs (AMD EPYC).", "pydefect, finite-size charge corrections, 46 runs: 2 to 3 s each on 4 vCPUs, summing to 1.9 min.", "Its runs, timed or not, include those on the perfect crystal, and the semilocal search for the defect's structures."]}}